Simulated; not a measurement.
{"formula": "ScTi4Te8", "space_group": "R-3m", "property": "electric field gradients and quadrupole couplings", "method": {"name": "r²SCAN+rVV10", "program": "dft", "known_error": "In our tests on 74 crystals, none a known magnet or with a U, 83 quadrupole couplings lay typically 10% from the measured ones, but small ones can be far off, and in four salts with nearly degenerate d orbitals Fe's Mössbauer splittings were mostly 1.6 to 3 times too large."}, "notes": ["The gradients are for atoms at rest. Vzz is the tensor's principal value of largest size. A coupling is the size of eQVzz/h, for the isotope's tabulated quadrupole moment Q (Stone, IAEA, INDC(NDS)-0833, 2021). A site's number counts its element's sites in the structure's order.", "Spin–orbit coupling is left out, which can move the gradients at and beside Te. In our tests it moved some heavy elements' by next to nothing, and Bi's in Bi₂Se₃ by over half.", "The gradients are those of the magnetic state, whose order, uneven filling of the orbitals or slight distortion can give a site a gradient or an asymmetry that the structure's symmetry forbids. Where it makes a site's atoms differ, the largest is given. An NQR line leaves out the hyperfine field of that order, which would split it.", "The remaining notes are on the crystal's structure and ground state.", "r²SCAN+rVV10 can give a metal moments that are too large, or that the real one lacks, and can choose the wrong order."], "values": {"sites": {"Sc": {"Vzz_1e21_V_per_m2": 0.72, "asymmetry": 0.0, "Vzz_axis": "along c", "isotope": "45Sc", "quadrupole_coupling_size_MHz": 3.84, "highest_NQR_line_MHz": 0.824}, "Ti1": {"Vzz_1e21_V_per_m2": -1.5, "asymmetry": 0.0, "isotope": "49Ti", "quadrupole_coupling_size_MHz": 8.95, "highest_NQR_line_MHz": 1.92}, "Ti2": {"Vzz_1e21_V_per_m2": -2.82, "asymmetry": 0.05, "isotope": "49Ti", "quadrupole_coupling_size_MHz": 16.8, "highest_NQR_line_MHz": 3.6}, "Te1": {"Vzz_1e21_V_per_m2": -9.24, "asymmetry": 0.0}, "Te2": {"Vzz_1e21_V_per_m2": -4.05, "asymmetry": 0.71}}}, "structure": {"cell": {"a": 7.782, "c": 20.295}, "sites": [["Sc", "3a", 0, 0, 0], ["Ti", "3b", 0, 0, 0.5], ["Ti", "9d", 0.5, 0, 0.5], ["Te", "6c", 0, 0, 0.2478], ["Te", "18h", 0.1637, 0.8363, 0.5825]], "relaxed_in": "r²SCAN+rVV10", "starting_structure": "a calculated one from the Alexandria database"}, "ground_state": {"method": "r²SCAN+rVV10", "program": "dft", "energy_above_hull_meV_per_atom": 49, "magnetic_order": "antiferromagnetic"}, "notes_on_the_results": {"notes": ["At Ti1, Ti2, Te1 and Te2, a coarser mesh of k-points may change the gradient by up to a quarter, or by 0.04 × 10²¹ V/m² where it is small."]}, "run_times": {"this_property": ["r²SCAN+rVV10 single point with electric field gradients, 2 runs (26 atoms, spin-polarised): 67 s (81 k-points) and 86 s (196 k-points) on 16 vCPUs (AMD EPYC)."]}}